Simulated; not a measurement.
{"formula": "Ru2Ge3", "space_group": "P-4c2", "property": "Seebeck coefficient against doping and temperature", "of": {"carriers": "holes"}, "method": {"name": "Boltzmann equation at a constant relaxation time, on r²SCAN's bands with spin–orbit coupling", "program": "The DFT code and BoltzTraP2 26.3.1", "known_error": "In our tests on 18 doped crystals with gaps under 1 eV in r²SCAN, it missed 76 measured coefficients by 24 μV/K in the median, and nine in ten by under 100. Our checks add no k-points between the lines that a note describes, so a value can occasionally be off by several times what they show, above all where many bands cross near an edge, as in a supercell."}, "notes": ["In an intermetallic compound of a transition metal, HSE06 can make the gap far too wide.", "The undoped values hang on the gap, and the coefficient above all on the assumption that electrons and holes have the same relaxation time. At 300 K they hold only for a perfect crystal, since a real one's defects can outnumber so few carriers.", "Each mass is that of one parabolic band with as many holes and the same conductivity or Seebeck coefficient. Those are of the holes alone, and count the undoped crystal's own among them.", "The values without an axis are for grains of all orientations side by side.", "While one sign of carrier conducts, the coefficient depends on how the relaxation time changes with energy, and not on its length. The second set of values has scattering in proportion to the density of states, which in doped crystals missed measurements by more, nearly always falling short, and sometimes had the wrong sign.", "Doping only moves the Fermi level in the static crystal's bands, which is crude at 10²¹ per cm³. Phonon drag and polarons are left out, and whether the crystal can be so doped or so heated isn't calculated.", "The remaining notes are on the crystal's structure and ground state.", "A real form can lie above another if it is made at high pressure or temperature. DFT can also misrank two forms, as r²SCAN puts rutile above anatase, and hcp Co above bcc.", "In an intermetallic compound, boride, carbide or silicide of a transition metal, the gap in r²SCAN can be too wide as well as too narrow."], "caution": "Some of these results are doubtful; see the notes after them.", "values": {"net_doping_per_cm3": [1e+18, 1e+19, 1e+20, 1e+21], "seebeck_coefficient_microvolt_per_K": {"300 K": [351, 166, 46, null], "600 K": [344, 246, 92, null], "900 K": [206, 235, 142, 86]}, "seebeck_coefficient_with_scattering_by_density_of_states_microvolt_per_K": {"300 K": [305, 126, 20, null], "600 K": [348, 197, 44, null], "900 K": [253, 215, 75, -53]}, "seebeck_coefficient_by_axis_microvolt_per_K": {"a": {"300 K": [354, 169, 49, null], "600 K": [283, 249, 98, null], "900 K": [118, 200, 156, 110]}, "c": {"300 K": [349, 164, 45, null], "600 K": [388, 244, 87, null], "900 K": [284, 261, 133, 60]}}, "conductivity_over_relaxation_time_1e18_per_ohm_m_s": {"300 K": [0.096, 0.94, 8.0, null], "600 K": [0.15, 0.89, 7.5, null], "900 K": [0.76, 1.1, 6.3, 25]}, "conductivity_over_relaxation_time_by_axis_1e18_per_ohm_m_s": {"a": {"300 K": [0.056, 0.56, 5.0, null], "600 K": [0.095, 0.54, 4.7, null], "900 K": [0.54, 0.75, 4.1, 20]}, "c": {"300 K": [0.18, 1.7, 14, null], "600 K": [0.26, 1.6, 13, null], "900 K": [1.2, 1.9, 11, 35]}}, "undoped_seebeck_coefficient_microvolt_per_K": {"300 K": 606, "600 K": 301, "900 K": 198}, "undoped_seebeck_coefficient_with_scattering_by_density_of_states_microvolt_per_K": {"300 K": 775, "600 K": 386, "900 K": 258}, "undoped_seebeck_coefficient_by_axis_microvolt_per_K": {"a": {"300 K": 364, "600 K": 169, "900 K": 103}, "c": {"300 K": 807, "600 K": 414, "900 K": 285}}, "undoped_conductivity_over_relaxation_time_1e18_per_ohm_m_s": {"300 K": 0.00042, "600 K": 0.1, "900 K": 0.73}, "undoped_conductivity_over_relaxation_time_by_axis_1e18_per_ohm_m_s": {"a": {"300 K": 0.00028, "600 K": 0.069, "900 K": 0.52}, "c": {"300 K": 0.00069, "600 K": 0.16, "900 K": 1.2}}, "undoped_carriers_of_each_sign_per_cm3": {"300 K": 3900000000000000.0, "600 K": 9.9e+17, "900 K": 8.4e+18}, "fermi_level_below_the_valence_band_top_eV": {"300 K": [-0.04, 0.04, 0.22, null], "600 K": [-0.11, -0.01, 0.2, null], "900 K": [-0.09, -0.04, 0.15, 0.45]}, "conductivity_mass_in_electron_masses": {"300 K": [0.29, 0.3, 0.35, null], "600 K": [0.32, 0.32, 0.37, null], "900 K": [0.37, 0.38, 0.45, 1.1]}, "seebeck_mass_in_electron_masses": {"300 K": [0.33, 0.33, 0.34, null], "600 K": [0.33, 0.33, 0.35, null], "900 K": [0.37, 0.37, 0.41, 1.0]}, "highest_power_factor_over_relaxation_time_1e10_W_per_m_K2_s": {"300 K": 2.9, "600 K": 12, "900 K": 18}, "doping_at_that_power_factor_per_cm3": {"300 K": 6e+20, "600 K": 1e+21, "900 K": 1e+21}, "seebeck_coefficient_at_that_power_factor_microvolt_per_K": {"300 K": 34, "600 K": 65, "900 K": 86}, "with_a_coefficient_of_at_least_100_microvolt_per_K": {"highest_power_factor_over_relaxation_time_1e10_W_per_m_K2_s": {"300 K": 2.7, "600 K": 7.0, "900 K": 14}, "doping_at_that_power_factor_per_cm3": {"300 K": 2e+19, "600 K": 4e+19, "900 K": 3e+20}, "seebeck_coefficient_at_that_power_factor_microvolt_per_K": {"300 K": 137, "600 K": 140, "900 K": 100}}, "gap_of_these_bands_eV": 0.46}, "structure": {"cell": {"a": 5.736, "c": 9.278}, "sites": [["Ru", "2a", 0, 0, 0.25], ["Ru", "2d", 0.5, 0.5, 0], ["Ru", "4i", 0, 0.5, 0.1233], ["Ge", "4e", 0.3265, 0.3265, 0.25], ["Ge", "8j", 0.1517, 0.2823, 0.9143]], "relaxed_in": "r²SCAN", "starting_structure": "a calculated one from the Materials Project"}, "ground_state": {"method": "r²SCAN", "program": "dft", "energy_above_hull_meV_per_atom": 6, "magnetic_order": "none"}, "notes_on_the_results": {"notes": ["The undoped crystal's own electrons and holes change the coefficient by 10 μV/K or more up to 10¹⁸ per cm³ at 600 K and up to 10¹⁹ at 900 K, and the second set's often at heavier doping and lower temperature too. Those values hang on the gap, and on giving electrons and holes the same relaxation time. HSE06 gives these bands a gap of 0.78 eV.", "The bands have a gap of 0.46 eV, against a gap of 0.46 eV without spin–orbit coupling.", "Within 0.3 eV of their top, the valence bands have maxima at Γ (one valley).", "The sums count the calculated bands' states within 1.2 eV of the band edges, with BoltzTraP2's limit on the Fermi function's argument (fd._FD_XMAX) set to 60. For the second set, our script finds the mean squared velocity at each energy in bins of 0.005 meV, on up to eight randomly shifted k-meshes.", "BoltzTraP2 interpolated the bands from 432 k-points that symmetry leaves distinct, and misses further points near the edges by about 1 meV. The crystal's lattice planes lie up to 9.3 Å apart, so each k-point near a band edge was put on a line of 16 across the zone, at right angles to those planes. As a check, the sums were repeated with lines of half as many, and with a Fourier series that is smoother from one line to the next, each time with other random shifts. That changes the given tables of Seebeck coefficients and conductivities by 2% or less, with a coefficient's size taken as at least 86 μV/K and at most 500.", "A null Seebeck coefficient at one doping is where the Fermi level would lie over 0.5 eV beyond the gap, which wasn't calculated.", "The highest power factor is sought among the dopings of 10¹⁷ to 10²¹ per cm³ that give the coefficient the carriers' own sign, and leave the Fermi level within 0.5 eV of the gap. At 300, 600 and 900 K it is still rising at one of those limits. At 300, 600 and 900 K its coefficient is under 100 μV/K in size, so the carriers' own conduction of heat would leave a poor thermoelectric.", "The remaining notes are on the crystal's structure and ground state.", "The crystal lies 6 meV per atom above another structure of this formula, one from the Materials Project in space group Pbcn."]}, "run_times": {"this_property": ["r²SCAN+SOC single point with band energies, 6 runs (20 atoms, 64 k-points): from 41 s (bands at 21 k-points) to 5.5 min (bands at 113 k-points) on 16 vCPUs, summing to 18 min.", "BoltzTraP2, band interpolation and Boltzmann transport, 3 runs (20 atoms, 32 bands): from 23 s (234 irreducible k-points) to 31 s (432 irreducible k-points) on 4 vCPUs (AMD EPYC), summing to 84 s.", "BoltzTraP2, band interpolation and search for valleys (20 atoms, 32 bands, 99 irreducible k-points): 2 s on 4 vCPUs (Intel Xeon).", "Together these used 4.8 vCPU-hours."]}}